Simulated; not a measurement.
{"formula": "Sc8P3NSe4", "space_group": "R-3m", "property": "plasma frequency and Fermi velocity", "method": {"name": "r²SCAN", "program": "The DFT code and BoltzTraP2 26.3.1", "known_error": "In our tests on 28 metals, its plasma frequencies missed the measured ones by 13% in the median and were mostly too high, most of all in the magnets Fe and FeSn, at 1.7 and 2.6 times the measured."}, "notes": ["BoltzTraP2 interpolated the bands from 580 irreducible k-points. The sums over the Fermi surface are at 300 K, without spin–orbit coupling. The plasma frequency is Drude's, unscreened. All electrons are taken to have one mean free path λ, which isn't calculated. Correlations that make electrons heavier are left out."], "structure": {"cell": {"a": 7.423, "c": 18.693}, "sites": [["Sc", "6c", 0, 0, 0.242], ["Sc", "18h", 0.1551, 0.8449, 0.5706], ["P", "9d", 0.5, 0, 0.5], ["N", "3b", 0, 0, 0.5], ["Se", "3a", 0, 0, 0], ["Se", "9e", 0.5, 0, 0]], "relaxed_in": "r²SCAN", "starting_structure": "a calculated one from the Alexandria database"}, "values": {"plasma_frequency_eV": 3.31, "rms_fermi_velocity_1e5_m_per_s": 4.51, "resistivity_times_mean_free_path_1e-16_ohm_m2": 21.6, "lowest_plasma_frequency_eV": 2.44, "highest_plasma_frequency_eV": 3.66, "resistivity_times_mean_free_path_along_best_axis_1e-16_ohm_m2": 17.8, "resistivity_times_mean_free_path_along_worst_axis_1e-16_ohm_m2": 37.6}, "ground_state": {"method": "r²SCAN", "program": "dft", "energy_above_hull_meV_per_atom": 85, "magnetic_order": "none"}, "notes_on_the_results": {"notes": ["The plasma frequency is 3.66 eV in the ab plane and 2.44 along c, with a root mean square of 3.31. On their own k-mesh, these sums have 0.38 states per eV and atom at the Fermi level.", "The resistivity times λ is 17.8 × 10⁻¹⁶ Ω m² in the ab plane and 37.6 along c, with a harmonic mean of 21.6."]}, "run_times": {"this_property": ["r²SCAN single point with band energies, 7 runs (16 atoms, 196 k-points): from 11 s (bands at 40 k-points) to 41 s (bands at 580 k-points) on 16 vCPUs, summing to 2.9 min.", "BoltzTraP2, band interpolation and Boltzmann transport, 4 runs (16 atoms, 6 bands): from 3 s (40 irreducible k-points) to 4 s (580 irreducible k-points) on 4 vCPUs (Intel Xeon), summing to 13 s.", "Together these used 48 vCPU-minutes."]}}